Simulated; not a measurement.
{"formula": "C2HCl5", "space_group": "P2_1/c", "property": "effective masses", "method": {"name": "r²SCAN+rVV10 without spin–orbit coupling or phonons, as the bare bands' conductivity masses, averaged over each edge's carriers at 300 K", "program": "The DFT code and BoltzTraP2 26.3.1"}, "notes": ["A carrier's mass is the harmonic mean over directions.", "The distance to the next band is the least at one k-point, among the states within 0.1 eV of the edge.", "Values are capped at 50 mₑ. A heavier mass is only rough, and the interpolation's noise can make it far too light.", "The remaining notes are on the crystal's structure and ground state.", "In a crystal of molecules, the gap in r²SCAN+rVV10 was typically 35 to 45% narrower than by G₀W₀ in our tests."], "caution": "Some of these results are doubtful; see the notes after them.", "structure": {"cell": {"a": 6.425, "b": 11.295, "c": 9.338, "beta": 108.82}, "sites": [["C", "4e", 0.1252, 0.1548, 0.2667], ["C", "4e", 0.3354, 0.165, 0.2209], ["H", "4e", 0.1478, 0.2076, 0.3683], ["Cl", "4e", 0.0771, 0.0065, 0.3085], ["Cl", "4e", 0.1055, 0.7114, 0.3779], ["Cl", "4e", 0.3087, 0.0856, 0.0528], ["Cl", "4e", 0.3838, 0.1824, 0.6961], ["Cl", "4e", 0.4392, 0.6084, 0.1291]], "relaxed_in": "r²SCAN+rVV10", "starting_structure": "a measured one from the Crystallography Open Database"}, "values": {"electron_mass_mₑ": 2.8, "electron_masses_by_direction_mₑ": {"along b": 2.3, "at 20° from a": 2.7, "along [101]": 3.7}, "electron_density_of_states_mass_mₑ": 2.6, "effective_density_of_conduction_states_at_300_K_per_cm3": 1e+20, "conduction_bottom_at": "Γ", "distance_to_the_next_conduction_band_eV": 0.07, "hole_mass_mₑ": 3.1, "hole_masses_by_direction_mₑ": {"along b": 1.8, "at 21° from the normal to the bc plane": 2.4, "at 7° from [10−1]": "over 50"}, "hole_density_of_states_mass_mₑ": 5.4, "effective_density_of_valence_states_at_300_K_per_cm3": 3.2e+20, "valence_top_at": "Γ", "distance_to_the_next_valence_band_eV": 0.0}, "ground_state": {"method": "r²SCAN+rVV10", "program": "dft", "energy_above_hull_meV_per_atom": 42, "magnetic_order": "none"}, "notes_on_the_results": {"notes": ["Holes, whose edge lies at Γ: 1.84 mₑ along b, 2.41 at 21° from the normal to the bc plane and 62 at 7° from [10−1], with a harmonic mean of 3.08. Their density-of-states mass, with all bands and valleys, is 5.40 mₑ. At the edge's own wavevector, the next band lies 0.16 eV lower. Among the states within 0.1 eV of the edge, that vertical distance falls to zero."], "on_the_method": {"known_error": "We have no test on crystals of molecules or on bands as narrow as its holes', whose masses depend strongly on the functional, and whose real carriers often hop as small polarons."}}, "run_times": {"this_property": ["r²SCAN+rVV10 single point with band energies, 5 runs (32 atoms, 20 k-points): from 16 s (bands at 32 k-points) to 1.9 min (bands at 320 k-points) on 16 vCPUs (Intel Xeon), summing to 5.2 min.", "BoltzTraP2, band interpolation and Boltzmann transport (32 atoms, 14 bands, 457 irreducible k-points): 5 s on 4 vCPUs (Intel Xeon).", "Together these used 84 vCPU-minutes."]}}